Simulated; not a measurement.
{"formula": "Tl2TeO2F4", "space_group": "C2/m", "property": "refractive index and optical absorption", "method": {"name": "r²SCAN+rVV10 by independent particles, moved to HSE06's gap, without excitons, local fields, phonons or spin–orbit coupling", "program": "dft", "known_error": "In our tests on 54 crystals with direct gaps over 1.2 eV, it missed the refractive index measured below the gap by 3% on average, while Abbe numbers were about a quarter too high, and absorption near the edge was often only half the measured."}, "notes": ["If p, d or f levels of Tl and Te form a band edge, spin–orbit coupling mixes them, which can shrink the spread between polarisations.", "In our tests on five halides of Tl or Pb, HSE06's gap with the coupling was 0.4 to 1.0 eV narrower than the measured one.", "Coordinates of k are in the reciprocal axes of the conventional cell.", "The remaining notes are on the crystal's structure and ground state.", "The gap in r²SCAN+rVV10 is typically 20 to 30% too narrow, by our tests."], "caution": "Some of these results are doubtful; see the notes after them.", "structure": {"cell": {"a": 10.564, "b": 5.757, "c": 4.824, "beta": 92.48}, "sites": [["Tl", "4i", 0.3134, 0, 0.6977], ["Te", "2a", 0, 0, 0], ["O", "4i", 0.1532, 0, 0.1863], ["F", "8j", 0.062, 0.2427, 0.7625]], "relaxed_in": "r²SCAN+rVV10", "starting_structure": "a calculated one, made by putting other elements into a structure from the Materials Project or the Crystallography Open Database and relaxing it with the learned potential PET-OMat"}, "values": {"refractive_index_at_long_wavelengths": 1.89, "electronic_permittivity": 3.58, "refractive_index_at_589_nm": 1.94, "refractive_index_at_589_nm_by_polarisation": {"at 37° from c": 1.87, "along b": 1.96, "at 40° from a": 1.99}, "birefringence_at_long_wavelengths": 0.106, "birefringence_at_589_nm": 0.116, "abbe_number": 25, "onset_of_direct_absorption_at_1_per_μm_eV": 4.38, "onset_above_band_gap_eV": 0.32, "onset_of_direct_absorption_at_10_per_μm_eV": 4.46, "direct_absorption_at_589_nm_per_μm": 0, "efficiency_of_an_ideal_solar_cell_0.5_μm_thick_by_direct_absorption_percent": 0.0}, "ground_state": {"method": "r²SCAN+rVV10", "program": "dft", "energy_above_hull_meV_per_atom": 29, "magnetic_order": "none"}, "notes_on_the_results": {"notes": ["Every transition is moved up by 0.83 eV, which makes the least direct gap 4.38 eV, as in HSE06. The band gap in HSE06 is 4.06 eV, and without phonons nothing is absorbed between the two.", "The transition across r²SCAN+rVV10's least direct gap, at a point near k = (0, 0.63, 0), is allowed: its Kane energy 2|p|²/m is 1.55 eV, as a mean over polarisations.", "Some polarisation reaches 1 per μm at 4.38 eV, and at 4.48 eV all of them do, a spread of 0.09 eV. The first polarisation lies along b and the last at 3° from a, 90° apart.", "Up to 11 eV, the mean ε₂, smoothed by 0.1 eV, has peaks of 3.0 at 4.7 eV, 4.1 at 6.9 eV and 4.5 at 8.7 eV.", "Spin–orbit coupling, which is left out, narrows the least direct gap by 0.08 eV, and may move the onsets by as much.", "The onsets share the error of HSE06's gap. In our tests on crystals other than halides to which it gave 4 to 6 eV, HSE06 missed 14 measured band gaps by 0.4 eV on average, nearly always too narrow, and 28 edges of absorption by as much, either way.", "The remaining notes are on the crystal's structure and ground state.", "The crystal's strongest bonds, judged by their lengths, formed layers before its relaxation, and now form a three-dimensional network."]}, "run_times": {"this_property": ["HSE06 single point with band energies (9 atoms, 32 k-points, bands at 5 k-points): 21 s on 16 vCPUs (Intel Xeon).", "r²SCAN+rVV10 single point with independent-particle optics (9 atoms, 120 k-points, 60-point k-mesh for the optics, 72 bands, k·p interpolation between the k-points): 26 s on 4 vCPUs (Intel Xeon).", "r²SCAN+rVV10 single point with independent-particle optics (9 atoms, 120 k-points, 1 k-point for the optics, 18 empty bands): 25 s on 4 vCPUs (Intel Xeon).", "Together these used 9.0 vCPU-minutes."]}}